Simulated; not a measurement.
{"material": "I4/mmm WSi₂(101) on P6₃/mmc Co(0001)", "family": "joints between two conductors", "design": {"substrate": "Co", "film": "WSi2", "fit": 1}, "method": "One abrupt interface between two stoichiometric slabs in vacuum, at 0 K, with the film strained to the substrate. Indices are on the axes of each space group's standard setting. Each crystal was relaxed beforehand in r²SCAN+rVV10 in VASP. The learned potential PET-MAD ranked its faces and endings, and with D3 chose the arrangement, and but for magnetic metals and some other magnets set the film's thinning and inner displacements and each slab's far face, which DFT holds as they are. r²SCAN+rVV10 in our DFT code (PAW, 480 eV, dipole correction) relaxed up to 6 Å on each side of the interface, and the same atoms of each slab alone, for up to three pairs of endings. The values are those of the pair with the highest work of separation less the cost of its two cuts, which is the potential's less what the bare slabs gain in DFT.", "check_against_measurements": {"summary": "The works were compared with published values for 30 pairs. The 6 pairs of solid elements, whose values rest on estimated surface energies, were 0.27 J/m² off (root mean square), but the 24 of a metal on a carbide, nitride or boride, mostly measured as liquid drops and then raised by 28% (the median by which the solid metals' calculated surface energies exceed their liquids' measured surface tensions), were 1.3 J/m² too high on average, and their differences hardly beat predicting none (1.15 against 1.26 J/m²). The work functions of 41 faces, nearly all of elements, were 0.31 eV off, and 0.11 eV too low on average. Works between other compounds, and the distance, are unchecked. About a fifth of the library was added after this comparison: most of its magnets, ordered alloys and semimetals, every crystal of over 24 atoms, and those with Pr, Nd or a noble gas.", "properties": {"work of separation": {"bar": "missed, with an error in a change of 1.18 J/m², against a bar of 0.45 and 1.44 for predicting no change", "least_change_taken_as_resolved": "1.45 J/m²"}, "contact potential": {"bar": "missed, with an error in a change of 0.41 eV, against a bar of 0.30 and 0.82 for predicting no change", "least_change_taken_as_resolved": "0.45 eV"}}}, "warnings": ["Nothing tests how far the two crystals would react in time, or whether this interface could be grown. Other faces, endings or oxygen contents can give very different values."], "substrate": {"formula": "Co", "space_group": "P6_3/mmc", "lattice_lengths_A": [2.466, 2.466, 4.003], "face": "(0001)", "cells_in_the_ending": 1, "outer_planes_before_relaxing": "Co, Co at 2.0 Å", "bare_work_function_eV": 5.07}, "film": {"formula": "WSi2", "space_group": "I4/mmm", "lattice_lengths_A": [3.204, 3.204, 7.795], "face": "(101)", "cells_in_the_ending": 1, "outer_planes_before_relaxing": "Si, W at 1.0 Å, Si at 2.0 Å, Si at 3.0 Å", "on_the_relaxed_bare_face": "each element's outermost atom lies at a depth of 0.0 Å for Si and 0.9 Å for W", "note": "The lattice lengths are the unstrained crystal's, and the bare levels the strained film's.", "bare_work_function_eV": 5.17}, "fit": "3 cells of WSi₂(101) on 8 of Co(0001), with [13-1] along [5-4-10], in 42.1 Å² and 84 atoms; the film is strained by +2.6% and +1.4% in the plane and −0.8% along its normal", "values": {"work_of_separation_J_per_m2": 4.14, "shortest_distance_across_A": 2.17, "contact_potential_eV": 0.11}, "standard_errors": {}, "definitions": {"work_of_separation_J_per_m2": "The energy to part the interface into two relaxed slabs, with the film still strained.", "shortest_distance_across_A": "The shortest distance between an atom of the substrate and one of the film.", "contact_potential_eV": "The film's work function less the substrate's, on the bare faces that join."}, "search": ["the learned potential PET-MAD, with D3's dispersion, relaxed 32 placings, and has a work of separation of 5.11 J/m² for this one", "Co ends, before relaxing and in one cell of its face, in Co, Co at 2.0 Å", "WSi₂ ends, before relaxing and in one cell of its face, in Si, W at 1.0 Å, Si at 2.0 Å, Si at 3.0 Å", "the potential has no spin, and was given Ni in place of Co", "in the search, ferromagnetic Co kept its bulk's structure throughout"], "other_endings": [], "bonding": "shortest distance across 2.17 Å (Si–Co, the film's atom first); contacts within 1.17 times their covalent radii and 0.7 Å of both atoms' shortest: Si–Co 21.4 per nm² at 2.17–2.50 Å, W–Co 16.6 per nm² at 2.75–3.02 Å", "structure": {"cell_A": [[-1.233, 6.408, 0.0], [-6.166, -2.136, 0.0], [0.0, 0.0, 35.84]], "symbols": "Co Co Co Co Co Co Co Co Co Co Co Co Co Co Co Co Co Co Co Co Co Co Co Co Co Co Co Co Co Co Co Co Co Co Co Co Co Co Co Co Co Co Co Co Co Co Co Co Si W Si Si W Si Si W Si Si W Si Si W Si Si W Si Si W Si Si W Si Si W Si Si W Si Si W Si Si W Si", "substrate_atoms": 48, "positions_from_the_learned_potential_A": [[-4.93, 1.42, 6.87], [-3.7, 0.71, 8.87], [-4.93, 1.42, 10.87], [-3.7, 0.71, 12.87], [-4.93, 1.42, 14.87], [-3.7, 0.71, 16.87], [-6.17, 3.56, 6.87], [-4.93, 2.85, 8.87], [-6.17, 3.56, 10.87], [-4.93, 2.85, 12.87], [-6.17, 3.56, 14.87], [-4.93, 2.85, 16.87], [-2.47, 1.42, 6.87], [-1.23, 0.71, 8.87], [-2.47, 1.42, 10.87], [-1.23, 0.71, 12.87], [-2.47, 1.42, 14.87], [-1.23, 0.71, 16.87], [-3.7, 3.56, 6.87], [-2.47, 2.85, 8.87], [-3.7, 3.56, 10.87], [-2.47, 2.85, 12.87], [-3.7, 3.56, 14.87], [-2.47, 2.85, 16.87], [-3.7, -0.71, 6.87], [-3.7, 4.98, 8.87], [-3.7, -0.71, 10.87], [-3.7, 4.98, 12.87], [-3.7, -0.71, 14.87], [-3.7, 4.98, 16.87], [-6.17, -0.71, 6.87], [-4.93, -1.42, 8.87], [-6.17, -0.71, 10.87], [-4.93, -1.42, 12.87], [-6.17, -0.71, 14.87], [-4.93, -1.42, 16.87], [-1.23, 3.56, 6.87], [-6.17, 0.71, 8.87], [-1.23, 3.56, 10.87], [-6.17, 0.71, 12.87], [-1.23, 3.56, 14.87], [-6.17, 0.71, 16.87], [-2.47, 5.7, 6.87], [-1.23, 4.98, 8.87], [-2.47, 5.7, 10.87], [-1.23, 4.98, 12.87], [-2.47, 5.7, 14.87], [-1.23, 4.98, 16.87], [-6.93, 4.05, 28.97], [-4.76, 2.8, 28.09], [-0.98, 4.41, 27.2], [-0.52, 0.35, 26.22], [-5.8, 3.39, 25.2], [-2.02, 5.01, 24.24], [-6.1, 1.67, 23.27], [-6.84, 4.0, 22.3], [-4.73, 2.78, 21.28], [-1.0, 4.39, 20.34], [-3.37, 3.86, 19.37], [-5.84, 3.43, 18.64], [-4.05, 0.49, 28.97], [-3.12, 5.65, 28.09], [-4.27, -1.28, 27.2], [-5.05, 1.06, 26.22], [-2.92, -0.16, 25.2], [-5.31, -0.68, 24.24], [-4.45, 4.51, 23.27], [-3.97, 0.45, 22.29], [-3.07, 5.61, 21.3], [-4.26, -1.25, 20.34], [-0.47, 0.32, 19.44], [-2.78, -0.16, 18.6], [-2.41, 3.34, 28.97], [-6.41, -0.05, 28.09], [-2.62, 1.56, 27.2], [-3.4, 3.91, 26.22], [-1.28, 2.68, 25.2], [-3.67, 2.17, 24.24], [-1.57, 0.96, 23.28], [-2.33, 3.29, 22.29], [-6.35, -0.07, 21.3], [-2.64, 1.57, 20.37], [-4.99, 1.06, 19.36], [-1.22, 2.56, 18.61]], "relaxed_positions_A": [[-4.93, 1.42, 6.87], [-3.7, 0.71, 8.87], [-4.93, 1.42, 10.87], [-3.7, 0.71, 12.81], [-4.94, 1.43, 14.83], [-3.75, 0.7, 16.77], [-6.17, 3.56, 6.87], [-4.93, 2.85, 8.87], [-6.17, 3.56, 10.87], [-4.95, 2.86, 12.83], [-6.18, 3.56, 14.96], [-4.85, 2.79, 16.81], [-2.47, 1.42, 6.87], [-1.23, 0.71, 8.87], [-2.47, 1.42, 10.87], [-1.23, 0.71, 12.83], [-2.47, 1.43, 14.87], [-1.29, 0.76, 16.91], [-3.7, 3.56, 6.87], [-2.47, 2.85, 8.87], [-3.7, 3.56, 10.87], [-2.47, 2.85, 12.82], [-3.71, 3.57, 14.83], [-2.48, 2.9, 16.77], [-3.7, -0.71, 6.87], [-3.7, 4.98, 8.87], [-3.7, -0.71, 10.87], [-3.7, 5.0, 12.84], [-3.73, -0.72, 14.86], [-3.74, 4.93, 16.78], [-6.17, -0.71, 6.87], [-4.93, -1.42, 8.87], [-6.17, -0.71, 10.87], [-4.94, -1.43, 12.84], [-6.19, -0.72, 14.92], [-5.01, -1.4, 16.94], [-1.23, 3.56, 6.87], [-6.17, 0.71, 8.87], [-1.23, 3.56, 10.87], [-6.17, 0.7, 12.83], [-1.24, 3.58, 14.87], [-6.13, 0.77, 16.77], [-2.47, 5.7, 6.87], [-1.23, 4.98, 8.87], [-2.47, 5.7, 10.87], [-1.24, 4.99, 12.85], [-2.47, 5.71, 14.93], [-1.3, 5.04, 16.98], [-6.93, 4.04, 29.03], [-4.76, 2.79, 28.15], [-0.97, 4.41, 27.26], [-0.52, 0.35, 26.28], [-5.79, 3.39, 25.26], [-2.02, 5.01, 24.3], [-6.09, 1.66, 23.33], [-6.83, 3.99, 22.36], [-4.71, 2.76, 21.35], [-0.97, 4.37, 20.4], [-3.32, 3.86, 19.42], [-5.75, 3.38, 18.69], [-4.05, 0.48, 29.03], [-3.11, 5.64, 28.15], [-4.26, -1.29, 27.26], [-5.04, 1.06, 26.28], [-2.92, -0.17, 25.26], [-5.31, -0.69, 24.3], [-4.44, 4.51, 23.33], [-3.96, 0.44, 22.35], [-3.06, 5.6, 21.35], [-4.23, -1.27, 20.4], [-0.43, 0.29, 19.48], [-2.79, -0.18, 18.62], [-2.4, 3.33, 29.03], [-6.4, -0.05, 28.15], [-2.62, 1.56, 27.26], [-3.4, 3.91, 26.28], [-1.27, 2.68, 25.26], [-3.66, 2.16, 24.3], [-1.56, 0.95, 23.33], [-2.32, 3.28, 22.35], [-6.34, -0.08, 21.35], [-2.61, 1.55, 20.41], [-4.97, 1.02, 19.42], [-1.2, 2.57, 18.62]], "largest_force_eV_per_A": 0.07}, "run_times": ["structure search with the learned potential PET-MAD and D3 (84 atoms): 93 s on 16 vCPUs (AMD EPYC).", "r²SCAN+rVV10 relaxation of a slab in our DFT code, 3 runs (36 to 84 atoms): 59 to 857 s each on 16 vCPUs (AMD EPYC, Intel Xeon).", "r²SCAN+rVV10 single point of a slab in our DFT code, 3 runs (36 to 84 atoms): 60 to 590 s each on 16 vCPUs (AMD EPYC, Intel Xeon)."]}